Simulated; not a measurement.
{"formula": "TiNiPdAu", "space_group": "I-4m2", "property": "electric field gradients and quadrupole couplings", "method": {"name": "r²SCAN", "program": "our DFT code", "known_error": "These runs use's own PAW data, which differ from the ground state's."}, "notes": ["The gradients are for atoms at rest. Vzz is the tensor's principal value of largest size. A coupling is the size of eQVzz/h, for the isotope's tabulated quadrupole moment Q (Stone, IAEA, INDC(NDS)-0833, 2021).", "Spin–orbit coupling is left out, which can move the gradients at and beside Au. In our tests it moved some heavy elements' by next to nothing, and Bi's in Bi₂Se₃ by over half."], "caution": "Some of these results are doubtful; see the notes after them.", "structure": {"cell": {"a": 3.86, "c": 7.71}, "sites": [["Ti", "2a", 0, 0, 0], ["Ni", "2c", 0, 0.5, 0.25], ["Pd", "2d", 0, 0.5, 0.75], ["Au", "2b", 0, 0, 0.5]], "relaxed_in": "r²SCAN", "starting_structure": "a calculated one from the Alexandria database"}, "values": {"sites": {"Ti": {"Vzz_1e21_V_per_m2": -0.43, "asymmetry": 0.0, "isotope": "49Ti", "quadrupole_coupling_size_MHz": 2.58, "highest_NQR_line_MHz": 0.553}, "Ni": {"Vzz_1e21_V_per_m2": 0.54, "asymmetry": 0.0, "isotope": "61Ni", "quadrupole_coupling_size_MHz": 2.12, "highest_NQR_line_MHz": 1.06}, "Pd": {"Vzz_1e21_V_per_m2": -0.08, "asymmetry": 0.0, "isotope": "105Pd", "quadrupole_coupling_size_MHz": 1.34, "highest_NQR_line_MHz": 0.401}, "Au": {"Vzz_1e21_V_per_m2": -19.1, "asymmetry": 0.0, "Vzz_axis": "along c", "isotope": "197Au", "quadrupole_coupling_size_MHz": 253, "highest_NQR_line_MHz": 126}}}, "ground_state": {"method": "r²SCAN", "program": "our DFT code", "energy_above_hull_meV_per_atom": 54, "magnetic_order": "none"}, "notes_on_the_results": {"notes": ["By Löwdin's projections in our DFT code, Au's d orbitals hold 9.59 electrons, and dxy + dx²−y² − (dxz + dyz)/2 − dz² is −0.05, with z along the axis of Vzz. These counts move charge from anions to cations, so they compare only between sites with like neighbours, and to about 0.03 electron. A positive imbalance makes Vzz more positive, but uneven p orbitals, which aren't counted, often outweigh it.", "The gradient at Pd is what is left of large parts that cancel. In our repeats of gradients over 0.3 × 10²¹ V/m² that passed our other checks, our DFT code's and VASP's sizes differed by over a quarter at 3 of 36 sites of Pd.", "The gradient at Au is less sure than the known error says. Those of linear gold(I) were 11 to 38% too small, and those of square-planar gold(III) up to 1.9 mm/s off, most of all where the measured one is near zero.", "The gradient at Ni is less sure than the known error says. In our repeats of gradients over 0.3 × 10²¹ V/m² that passed our other checks, our DFT code's and VASP's sizes differed by over a quarter at 17 of 48 sites of Ni, against 4% of the sites of most other elements.", "At Ti, Ni and Pd, a coarser mesh of k-points may change the gradient by up to a quarter, or by 0.04 × 10²¹ V/m² where it is small."]}, "run_times": {"this_property": ["Our DFT code, r²SCAN single point with electric field gradients (4 atoms, 18,000 k-points): 83 s on 4 vCPUs (Intel Xeon).", "Our DFT code, r²SCAN single point with electric field gradients on a coarser k-mesh as a check (4 atoms, 6,615 k-points): 88 s on 4 vCPUs (Intel Xeon).", "Our DFT code, r²SCAN single point (4 atoms, 3,456 k-points): 29 s on 4 vCPUs (AMD EPYC).", "Together these used 13 vCPU-minutes."]}}